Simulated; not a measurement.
{"formula": "CaZn(AsO4)F", "space_group": "C2/c", "property": "spin–orbit splittings at the band edges", "method": {"name": "r²SCAN with spin–orbit coupling", "program": "dft", "known_error": "In our tests on 11 semiconductors with no atom heavier than tellurium, r²SCAN's split-off energies were typically 5% under the measured ones (in Carrier and Wei, arXiv:cond-mat/0403409), while its gaps are usually too narrow, and its spin splittings have had only one test against measurement (Sakano et al., arXiv:1205.3005)."}, "notes": ["The bands, and so the gap, were made self-consistent with spin–orbit coupling, with no atom moved.", "The crystal has an inversion, which with time reversal keeps every level twofold, so no band's spins are split.", "Coordinates of k are in the reciprocal axes of the conventional cell.", "The remaining notes are on the crystal's structure and ground state.", "The gap in r²SCAN is typically 20 to 30% too narrow, by our tests."], "values": {"r²SCAN_gap_without_the_coupling_eV": 4.01, "r²SCAN_gap_with_the_coupling_eV": 4.01, "valence_top_at": "near k = (0.4, 0, −0.41)", "conduction_bottom_at": "Γ", "valence_spin_splitting_meV": 0, "valence_spin_splitting_coefficient_α_eV_Å": 0, "conduction_spin_splitting_meV": 0, "conduction_spin_splitting_coefficient_α_eV_Å": 0}, "structure": {"cell": {"a": 6.704, "b": 9.008, "c": 7.139, "beta": 113.96}, "sites": [["Ca", "4e", 0, 0.3359, 0.25], ["Zn", "4a", 0, 0, 0], ["As", "4e", 0, 0.6801, 0.25], ["O", "8f", 0.1165, 0.2155, 0.6241], ["O", "8f", 0.1771, 0.4369, 0.9255], ["F", "4e", 0, 0.0888, 0.25]], "relaxed_in": "r²SCAN", "starting_structure": "a calculated one from the Open Quantum Materials Database"}, "ground_state": {"method": "r²SCAN", "program": "dft", "energy_above_hull_meV_per_atom": 11, "magnetic_order": "none"}, "notes_on_the_results": {"notes": ["Without the coupling, neither edge is a threefold level that lies clear of the other bands, so no split-off energy is given."]}, "run_times": {"this_property": ["r²SCAN+SOC single point with band energies (16 atoms, 48 k-points, with a search for the band edges over many further k-points): 18 s on 16 vCPUs (AMD EPYC)."]}}